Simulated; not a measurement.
{"formula": "SrCaF4", "space_group": "I4_1/amd", "property": "orbital make-up of the electronic states", "method": {"name": "r²SCAN, with Löwdin's projections of the states", "program": "our DFT code", "known_error": "In our tests on 61 crystals, our DFT code and VASP agreed within 0.05 eV on a centre and 1 point on a share nine times in ten, but another choice of orbitals often changes a share by 10 to 60% of itself, and typically moves a centre by 0.1 eV, or by 0.3 for an early metal's d and 0.7 for a metal's p."}, "notes": ["Our DFT code projects the states on free atoms' orbitals, made orthogonal by Löwdin's method, and our own script averages over energy, so counts and shares are approximate.", "A shell's centre is the mean energy of the middle 80% of its filled states, over all its element's atoms, and its marks are the means around their 10% and 90% points. Its count includes its share of the bonds, so a formally empty shell has one too.", "What a shell has below the lowest energy that is counted, as in the 2s bands of N, O and F, is left out, so its count can be short.", "Energies are from the valence-band top, and states are counted down to −12 eV. A shell may have gaps between its marks, so its centre is a mean and needn't be a level. Weight in a distant band can pull a mark far out, and the centre too.", "The shares of the highest filled and the lowest empty state are means over any states that are degenerate with them. Those within 0.3 eV can differ, since a flatter band nearby can outweigh that state.", "The empty d shells of Sr and Ca are projected on for the shares, and not for the counts.", "The d shells of Sr and Ca are wide enough to take in part of the neighbours' states, so their weight in the filled states can be too high.", "The remaining notes are on the crystal's structure and ground state.", "The gap of a halide in r²SCAN is typically 25 to 35% too narrow, by our tests."], "caution": "Some of these results are doubtful; see the notes after them.", "values": {"filled_shells": {"F 2p": {"electrons_per_atom": 5.8, "centre_eV": -0.97, "lower_mark_eV": -1.8, "upper_mark_eV": -0.2}}, "shares_within_0.3_eV_of_the_valence_band_top_percent": {"F 2p": 98, "Sr 4d": 1, "Ca 3d": 1, "the rest": 1}, "shares_within_0.3_eV_of_the_conduction_band_bottom_percent": {"F 2p": 1, "the rest": 98}, "shares_of_the_highest_filled_state_percent": {"F 2p": 100}, "shares_of_the_lowest_empty_state_percent": {"the rest": 100}}, "structure": {"origin_choice": 2, "cell": {"a": 5.629, "c": 11.193}, "sites": [["Sr", "4a", 0, 0.75, 0.125], ["Ca", "4b", 0, 0.25, 0.375], ["F", "16f", 0.2638, 0, 0]], "relaxed_in": "r²SCAN", "starting_structure": "a calculated one from the Alexandria database"}, "ground_state": {"method": "r²SCAN", "program": "our DFT code", "energy_above_hull_meV_per_atom": 14, "magnetic_order": "none"}, "notes_on_the_results": {"notes": ["The rest of the states lies in shells that aren't named, such as most elements' outer s, or in no orbital, as between the atoms. At the conduction-band bottom it is so large that the named shells are a poor description. Most metals' empty p shells aren't projected on, so their neighbours' counts and shares take in part of that weight."]}, "run_times": {"this_property": ["Our DFT code, r²SCAN single point with density of states, 2 runs (12 atoms, 5×5×5 k-mesh, 11×11×11 k-mesh for the density of states): 11 to 12 s each on 16 vCPUs (AMD EPYC).", "Of these, the runs added for the analysis of the shells (methods run: r²SCAN) used 2.9 vCPU-minutes.", "Of these, the runs added for the analysis of the band edges (methods run: r²SCAN) used 3.2 vCPU-minutes.", "A calculation may also rest on runs that weren't added for it."]}}